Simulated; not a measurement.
{"material": "amorphous SiO₂/largely crystalline HfO₂ with an oxide layer of 75% Sn and 25% Li", "family": "dipole layers between amorphous silica and largely crystalline hafnia", "design": {"dopant": "Sn", "codopant": "Li", "share": 25}, "added_cations_1e14_per_cm2": {"Li": 1.81, "Sn": 5.44}, "method": "Learned potentials made this structure. NEP89 quenched the two films, and PET-MAD relaxed them, and then, with every mass set to 25 u, melted the middle of the stack at 5000 K, held it at 3200 K for 4.5 ps, cooled it to 1400 K in 9 ps and then to 100 K, and relaxed it. r²SCAN at 500 eV (PAW, Γ point, dipole correction) then relaxed it for up to 12 steps, towards 0.12 eV/Å. Atoms tagged 0 stayed where the potentials put them, and those tagged 2 moved as one body. The undoped stacks' and crystalline oxides' values were calculated beforehand in the DFT code, with the same PAW files. A threshold shift is the vacuum step of a blank, which is the same stack with a layer of HfO₂, less this stack's.", "check_against_measurements": "This method missed its check: for six elements, differences between mean shifts were 0.32 V off, where 0.25 was allowed and predicting no change gives 0.44. That supports a large change's direction, and not its size. The other quantities are unchecked. No measured shift was compared for Li. No measured shift was compared for Sn.", "limits": "There is no silicon channel, gate metal or fixed charge, and the layer was put at the interface by hand. The potentials have no explicit long-range electrostatics. PET-MAD's energies favour large dipoles more than r²SCAN's do, so it probably exaggerates differences between layers. The slab's free faces can set its gap. The melt's height is fixed by an assumed volume for each oxide, which the added thickness mostly repeats.", "note": "This is one small glass. Its step scatters from glass to glass by 0.6 to 1.2 V, depending on the layer, so only the mean of many is a prediction. A state's shares are as the DFT code divides it among the atoms, and another division would give other shares.", "zero_of_the_shifts": "The blank only adds HfO₂ to HfO₂, which should shift nothing, yet its vacuum step lies 0.26 ± 0.05 V from that of the stack with no layer, for an unknown cause. So the zero of these shifts is unsure by about that much, and those from the blank were mostly more negative than the measured ones.", "threshold_shift_of_all_cells_V": {"mean": -0.307, "standard_error": 0.076, "cells": 122, "mean_from_the_stack_with_no_layer": -0.059}, "r2SCAN": {"vacuum_step_hafnia_less_silica_eV": -0.879, "slab_gap_eV": 3.362, "highest_filled_state_shares": {"Si": 0.0, "O": 0.95, "Hf": 0.04, "Sn": 0.01, "Li": 0.0}, "lowest_empty_state_shares": {"Si": 0.0, "O": 0.58, "Hf": 0.14, "Sn": 0.27, "Li": 0.01}, "threshold_shift_V": -0.388, "largest_force_left_eV_per_angstrom": 0.115, "dopants": {"Li": {"effective_coordination_number": 3.89, "oxygen_bond_angstrom": 2.023, "share_of_its_oxygens_on_Si": 0.75, "share_of_its_oxygens_on_Hf": 0.38}, "Sn": {"effective_coordination_number": 4.95, "oxygen_bond_angstrom": 2.034, "share_of_its_oxygens_on_Si": 0.18, "share_of_its_oxygens_on_Hf": 0.82}}, "Si_O_Si_bridges": 42, "oxygens_on_one_Si": 12, "O_O_bonds": 0}, "structure_from_the_learned_potentials": {"cell_angstrom": [10.5, 10.5, 29.0], "elements": "Si O Si O O O O O O Si O O Si O O O Si O O O Si O O O Si O O O O O Si O Si Si Si Si Si Si O O O O O Si Si O O O Si O O Si O Si Si O O Si O Si O O O O Si O O O O O Si O O O O Hf O O O O Hf O O Hf O Hf Hf O O O O O Hf O Hf O Hf O Hf Hf Hf O Hf O Hf O Hf O Hf O O Hf O O Hf O Hf O O O O O O Hf Hf Hf Hf O O O O Hf O O O O O O O O O Hf O O O Sn O O O O O Sn Sn Sn O Sn Sn O Li O Li O O O O", "tags": "110101100111101110000000111110101111000111001001001010011001101110010001122221121222121211112112111212122211222112112211121112211222222211112212111111111111111111111", "positions_angstrom": [[9.195, 4.302, 13.3], [2.138, 3.726, 12.525], [9.562, 9.841, 6.75], [4.286, 8.862, 10.262], [8.583, 8.67, 6.142], [8.643, 5.417, 12.305], [0.828, 5.281, 10.791], [3.155, 3.699, 8.305], [9.185, 4.072, 6.045], [2.082, 6.33, 10.847], [2.457, 1.081, 12.853], [9.186, 7.749, 16.805], [7.644, 8.557, 9.901], [2.905, 9.26, 8.038], [2.187, 10.257, 10.51], [5.959, 3.102, 10.356], [2.796, 9.027, 9.654], [1.441, 1.63, 7.741], [7.373, 2.01, 6.224], [2.531, 6.176, 7.755], [7.741, 3.559, 6.676], [5.068, 5.57, 8.035], [2.299, 7.861, 5.814], [6.284, 1.317, 8.496], [1.9, 10.299, 12.117], [1.261, 2.86, 10.065], [7.448, 7.318, 10.947], [5.939, 1.838, 14.839], [4.635, 0.925, 11.067], [8.574, 0.166, 7.767], [5.246, 9.873, 11.119], [7.752, 3.458, 8.332], [2.649, 7.543, 13.623], [7.087, 2.442, 9.384], [6.259, 3.199, 14.11], [5.454, 2.215, 11.623], [7.122, 0.737, 7.24], [2.515, 6.272, 6.137], [0.587, 4.054, 7.76], [2.323, 6.473, 12.423], [6.672, 1.472, 12.352], [3.381, 5.593, 10.159], [2.121, 0.061, 5.836], [1.067, 1.28, 6.172], [8.201, 6.964, 12.341], [4.037, 5.784, 5.66], [10.129, 0.573, 5.837], [1.873, 7.727, 10.063], [3.575, 5.255, 8.589], [0.416, 9.106, 7.262], [5.995, 4.421, 15.13], [7.108, 8.424, 6.841], [7.896, 3.262, 13.522], [5.492, 5.781, 6.474], [1.964, 9.177, 6.712], [6.644, 9.76, 10.298], [3.157, 1.36, 15.683], [1.657, 3.068, 8.477], [7.347, 8.009, 8.4], [1.004, 3.769, 11.389], [9.162, 9.112, 10.223], [6.373, 9.893, 6.681], [3.241, 4.062, 15.074], [10.083, 3.295, 12.247], [9.543, 9.301, 11.811], [0.985, 2.749, 5.463], [1.237, 5.369, 5.589], [8.324, 1.898, 10.295], [6.233, 7.219, 6.208], [6.572, 4.59, 6.148], [0.334, 4.105, 6.16], [5.773, 1.743, 17.6], [4.184, 9.19, 15.433], [2.385, 8.1, 21.717], [0.622, 3.166, 23.532], [4.134, 6.986, 22.004], [5.88, 5.58, 21.518], [9.833, 0.853, 17.532], [2.356, 8.001, 17.998], [7.638, 0.36, 23.469], [4.415, 4.3, 16.655], [4.13, 3.17, 23.53], [0.629, 0.358, 23.475], [4.128, 1.735, 22.005], [6.146, 4.458, 18.059], [0.634, 6.983, 22.01], [10.253, 3.86, 16.47], [7.626, 3.169, 23.528], [5.126, 3.316, 12.834], [9.868, 4.8, 14.64], [0.667, 6.822, 19.871], [3.371, 4.016, 18.409], [9.377, 4.319, 23.105], [0.472, 1.651, 19.97], [5.968, 5.968, 19.369], [2.373, 0.323, 21.52], [9.452, 0.266, 19.333], [0.919, 9.564, 16.012], [8.555, 1.556, 12.185], [2.376, 4.318, 23.105], [2.148, 2.552, 19.224], [5.878, 2.851, 21.71], [1.113, 0.893, 16.612], [4.127, 5.61, 23.471], [0.624, 1.733, 22.003], [4.141, 8.418, 23.532], [5.545, 0.379, 19.365], [6.081, 7.351, 15.985], [5.879, 4.32, 23.099], [7.634, 8.419, 23.53], [5.885, 8.103, 21.709], [5.02, 0.546, 16.006], [2.292, 0.635, 18.281], [9.377, 5.579, 21.524], [2.317, 5.801, 18.926], [7.86, 6.418, 19.841], [9.387, 9.571, 23.101], [9.388, 8.101, 21.717], [0.578, 2.305, 15.07], [1.077, 4.314, 19.65], [7.624, 9.83, 18.718], [0.639, 8.416, 23.537], [5.995, 7.641, 18.338], [4.333, 8.042, 17.112], [0.698, 7.705, 16.546], [7.63, 1.735, 21.999], [5.887, 9.568, 23.1], [8.457, 2.959, 16.27], [4.055, 6.508, 19.85], [5.882, 0.326, 21.518], [7.625, 5.612, 23.477], [7.634, 6.986, 22.004], [4.131, 0.36, 23.474], [2.375, 2.847, 21.72], [9.383, 0.326, 21.514], [2.371, 5.575, 21.522], [0.363, 9.406, 19.525], [6.775, 9.791, 15.551], [1.187, 2.85, 17.454], [9.603, 7.82, 12.456], [0.628, 5.608, 23.482], [2.386, 9.569, 23.106], [7.602, 1.73, 19.693], [9.376, 2.853, 21.712], [1.694, 7.229, 14.89], [2.36, 2.529, 14.174], [9.042, 4.171, 18.28], [4.941, 9.904, 17.7], [8.405, 10.149, 12.564], [7.239, 7.154, 13.613], [0.705, 5.688, 17.34], [9.778, 5.455, 19.523], [7.456, 2.848, 17.954], [7.445, 8.617, 17.112], [4.107, 1.73, 19.914], [2.297, 9.574, 19.595], [5.733, 8.377, 14.243], [2.38, 8.979, 12.914], [3.715, 5.078, 13.329], [4.187, 9.438, 20.005], [7.031, 5.971, 15.165], [4.192, 7.076, 13.877], [0.256, 10.347, 12.088], [3.807, 6.07, 17.099], [5.392, 9.448, 12.646]]}, "structure_after_r2SCAN": {"cell_angstrom": [10.5, 10.5, 29.0], "elements": "Si O Si O O O O O O Si O O Si O O O Si O O O Si O O O Si O O O O O Si O Si Si Si Si Si Si O O O O O Si Si O O O Si O O Si O Si Si O O Si O Si O O O O Si O O O O O Si O O O O Hf O O O O Hf O O Hf O Hf Hf O O O O O Hf O Hf O Hf O Hf Hf Hf O Hf O Hf O Hf O Hf O O Hf O O Hf O Hf O O O O O O Hf Hf Hf Hf O O O O Hf O O O O O O O O O Hf O O O Sn O O O O O Sn Sn Sn O Sn Sn O Li O Li O O O O", "tags": "110101100111101110000000111110101111000111001001001010011001101110010001122221121222121211112112111212122211222112112211121112211222222211112212111111111111111111111", "positions_angstrom": [[9.097, 4.337, 13.179], [2.034, 3.801, 12.466], [9.562, 9.841, 6.75], [4.186, 8.873, 10.286], [8.583, 8.67, 6.142], [8.555, 5.444, 12.174], [0.743, 5.281, 10.67], [3.155, 3.699, 8.305], [9.185, 4.072, 6.045], [1.986, 6.338, 10.769], [2.378, 1.161, 12.691], [9.045, 7.754, 16.628], [7.577, 8.596, 9.887], [2.905, 9.26, 8.038], [2.056, 10.255, 10.445], [5.94, 3.138, 10.297], [2.718, 9.028, 9.636], [1.441, 1.63, 7.741], [7.373, 2.01, 6.224], [2.531, 6.176, 7.755], [7.741, 3.559, 6.676], [5.068, 5.57, 8.035], [2.299, 7.861, 5.814], [6.284, 1.317, 8.496], [1.793, 10.342, 12.05], [1.237, 2.847, 10.044], [7.352, 7.367, 10.923], [5.781, 1.976, 14.745], [4.564, 0.974, 10.969], [8.574, 0.166, 7.767], [5.163, 9.922, 11.07], [7.752, 3.458, 8.332], [2.55, 7.577, 13.529], [7.081, 2.445, 9.374], [6.158, 3.308, 13.994], [5.385, 2.256, 11.543], [7.122, 0.737, 7.24], [2.515, 6.272, 6.137], [0.587, 4.054, 7.76], [2.144, 6.522, 12.345], [6.583, 1.499, 12.292], [3.33, 5.608, 10.15], [2.121, 0.061, 5.836], [1.067, 1.28, 6.172], [8.126, 6.987, 12.288], [4.037, 5.784, 5.66], [10.129, 0.573, 5.837], [1.788, 7.723, 9.972], [3.575, 5.255, 8.589], [0.416, 9.106, 7.262], [5.926, 4.555, 14.98], [7.108, 8.424, 6.841], [7.79, 3.321, 13.411], [5.492, 5.781, 6.474], [1.964, 9.177, 6.712], [6.548, 9.784, 10.235], [3.02, 1.322, 15.502], [1.657, 3.068, 8.477], [7.347, 8.009, 8.4], [0.916, 3.791, 11.321], [9.084, 9.158, 10.218], [6.373, 9.893, 6.681], [3.194, 4.063, 14.936], [9.993, 3.326, 12.156], [9.453, 9.332, 11.806], [0.985, 2.749, 5.463], [1.237, 5.369, 5.589], [8.291, 1.884, 10.302], [6.233, 7.219, 6.208], [6.572, 4.59, 6.148], [0.334, 4.105, 6.16], [5.685, 1.78, 17.435], [4.074, 9.177, 15.307], [2.298, 8.152, 21.51], [0.535, 3.219, 23.325], [4.047, 7.039, 21.796], [5.792, 5.632, 21.31], [9.698, 0.931, 17.334], [2.238, 8.024, 17.834], [7.551, 0.412, 23.261], [4.356, 4.37, 16.501], [4.043, 3.223, 23.323], [0.541, 0.41, 23.267], [4.04, 1.788, 21.798], [6.084, 4.504, 17.88], [0.547, 7.036, 21.803], [10.151, 3.898, 16.32], [7.538, 3.222, 23.32], [5.042, 3.391, 12.71], [9.761, 4.858, 14.513], [0.587, 6.869, 19.675], [3.289, 4.056, 18.234], [9.289, 4.372, 22.898], [0.372, 1.692, 19.76], [5.902, 6.012, 19.183], [2.285, 0.375, 21.313], [9.355, 0.328, 19.137], [0.716, 9.58, 15.82], [8.473, 1.558, 12.192], [2.289, 4.371, 22.898], [2.055, 2.588, 19.011], [5.79, 2.903, 21.503], [0.985, 0.901, 16.416], [4.039, 5.663, 23.264], [0.537, 1.785, 21.796], [4.053, 8.471, 23.324], [5.451, 0.423, 19.176], [5.988, 7.389, 15.878], [5.792, 4.373, 22.892], [7.546, 8.472, 23.322], [5.797, 8.155, 21.501], [4.916, 0.57, 15.825], [2.17, 0.656, 18.076], [9.29, 5.632, 21.317], [2.254, 5.837, 18.785], [7.792, 6.453, 19.624], [9.3, 9.624, 22.894], [9.3, 8.153, 21.509], [0.437, 2.319, 14.879], [0.992, 4.346, 19.468], [7.509, 9.911, 18.525], [0.551, 8.468, 23.33], [5.914, 7.723, 18.213], [4.234, 8.096, 17.023], [0.579, 7.747, 16.421], [7.542, 1.788, 21.792], [5.8, 9.621, 22.893], [8.344, 3.03, 16.084], [3.983, 6.568, 19.651], [5.794, 0.379, 21.31], [7.538, 5.664, 23.27], [7.546, 7.038, 21.797], [4.043, 0.412, 23.266], [2.288, 2.9, 21.513], [9.295, 0.378, 21.306], [2.283, 5.627, 21.314], [0.244, 9.444, 19.279], [6.656, 9.841, 15.394], [1.118, 2.877, 17.238], [9.527, 7.84, 12.422], [0.541, 5.66, 23.275], [2.298, 9.621, 22.898], [7.508, 1.788, 19.52], [9.289, 2.906, 21.504], [1.643, 7.242, 14.821], [2.258, 2.56, 14.062], [8.962, 4.148, 18.141], [4.8, 9.984, 17.531], [8.296, 10.149, 12.562], [7.175, 7.173, 13.56], [0.516, 5.713, 17.212], [9.712, 5.499, 19.303], [7.369, 2.867, 17.77], [7.339, 8.672, 16.946], [4.013, 1.775, 19.706], [2.182, 9.625, 19.41], [5.627, 8.372, 14.128], [2.272, 9.034, 12.864], [3.608, 5.1, 13.198], [4.073, 9.468, 19.813], [7.058, 6.04, 15.134], [4.102, 7.093, 13.685], [0.152, 10.392, 12.076], [3.721, 6.119, 16.948], [5.304, 9.553, 12.609]]}, "run_times": ["melt and quench of 2 cells with the learned potential PET-MAD, 64 runs (165 atoms): 2,043 to 7,352 s each on 4 vCPUs (AMD EPYC, Intel Xeon).", "r²SCAN relaxation, 126 runs (165 atoms): 115 to 735 s each on 16 vCPUs (AMD EPYC, Intel Xeon).", "HSE06 single point, 3 runs (165 atoms): 440 to 572 s each on 16 vCPUs (AMD EPYC)."]}